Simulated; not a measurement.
{"material": "Ir(111) on LiF(001) (rock salt structure)", "family": "metal films on oxides and halides", "design": {"metal": "Ir(111)", "substrate": "LiF(001)"}, "interface": "Ir(111) on LiF(001) (rock salt structure)", "metal_structure": "fcc", "model": "A clean film on a clean face, at 0 K. It is strained to a common cell with at least six of its atoms to a layer, and never to a smaller one or a multiple of that, even where the two lattices match, so it usually meets the face at many different sites. The work of adhesion is the work to part them, or twice the metal's surface energy if that is less. The contact angle follows from it by the Young–Dupré equation.", "method": "r²SCAN+rVV10 with PAW, in the DFT code. The learned potential PET-MAD searched for the face's reconstruction and the film's placing, and DFT relaxed the lowest that it found, with the ceramic's lower half held and the film's outer layers rigid. There is no dipole correction. Each material's crystal, the ceramic's surface energy and the metal's were calculated once beforehand, and aren't among this design's timed runs. The crystals are from the DFT code, and a surface energy whose method isn't given above is from the DFT code.", "check_against_measurements": {"summary": "The work of adhesion was compared with published wetting, mostly read at second hand (Harding 1970, Ogino 1973, Li 1992, Gladkikh 2015, and others). Nearly all is of liquid drops, whose works were divided by 0.78, the median ratio of the liquids' measured tensions to the calculated surface energies. On 46 pairs, changes were 0.73 J/m² off, against 0.84 for predicting none, but changes of substrate alone were no better than predicting none, and Fe, Co and Ni on silica came out about 1 J/m² too low. So the least change is supported only for a change of metal. A single contact angle, fitted to all pairs, does better, at 0.60. Pairs that reacted in the laboratory were left out, though some are allowed here, such as Ti on MgO. The angle was not scored, and the height and the barrier are unchecked. Three pairs that were found later, on Y₂O₃ and BaTiO₃, were missed by 0.4 to 0.6 J/m², and leave those figures nearly as they are. Only 16 of the listed crystals were compared, so the rest are unchecked, as are films of Sb, Bi and compounds.", "properties": {"work of adhesion": {"bar": "missed, with an error in a change of 0.73 J/m² where at most 0.45 was allowed, and 73% of signs right where 80% were needed", "least_change_taken_as_resolved": "0.8 J/m²"}}, "failed": {"a work of adhesion's change between two substrates": "an error in a change of 0.68 J/m², against a bar of 0.45 and 0.60 for predicting no change"}}, "work_of_adhesion_J_per_m2": 0.43, "work_to_part_J_per_m2": 0.43, "work_to_part_before_sides_relax_J_per_m2": 0.43, "work_to_part_by_PET_MAD_J_per_m2": 0.29, "given_back_as_sides_relax_J_per_m2": {"film": 0.0, "ceramic": 0.0}, "contact_angle_degrees": 149, "metal_surface_energy_J_per_m2": 2.91, "ceramic_surface_energy_mean_of_both_faces_J_per_m2": 0.54, "first_layer_above_highest_ceramic_atom_angstrom": 3.07, "first_layer_to_nearest_ceramic_atom": {"Ir–F": {"least_angstrom": 3.05, "mean_angstrom": 3.3, "film_atoms": 14, "film_atoms_near_the_least": 11, "near_means_within_angstrom": 0.35}, "Ir–Li": {"least_angstrom": 3.17, "mean_angstrom": 3.34, "film_atoms": 14, "film_atoms_near_the_least": 13, "near_means_within_angstrom": 0.35}}, "in_the_top_angstrom_of_a_cell_of_the_bare_face": "1 F and 1 Li", "area_angstrom2": 86.8, "film_principal_strains": [0.0362, -0.0599], "angle_as_laid_between_film_shortest_in_plane_bond_and_face_shortest_repeat_degrees": 13.0, "k_mesh": [3, 3, 1], "electron_barrier_with_HSE06_edges_eV": 7.44, "ceramic_HSE06_gap_on_its_mesh_eV": 11.78, "barrier_range_over_the_middle_atoms_eV": 0.02, "barrier_definition": "The bulk's HSE06 conduction edge, lined up on the electrostatic potential at the slab's middle atoms, less the slab's r²SCAN+rVV10 Fermi level. The range is the span of those atoms' line-ups. That span is between single sites of a thin, relaxed slab, and isn't the mean's error. In 173 test designs the innermost atoms alone moved the mean by at most about 0.25 eV.", "structure_relaxed_by_PET_MAD": {"cell_angstrom": [[2.81, 8.428, 0.0], [-8.428, 5.619, 0.0], [0.0, 0.0, 28.686]], "elements": ["F", "F", "F", "F", "F", "F", "F", "F", "F", "F", "F", "Li", "Li", "Li", "Li", "Li", "Li", "Li", "Li", "Li", "Li", "Li", "F", "F", "F", "F", "F", "F", "F", "F", "F", "F", "F", "Li", "Li", "Li", "Li", "Li", "Li", "Li", "Li", "Li", "Li", "Li", "F", "F", "F", "F", "F", "F", "F", "F", "F", "F", "F", "Li", "Li", "Li", "Li", "Li", "Li", "Li", "Li", "Li", "Li", "Li", "F", "F", "F", "F", "F", "F", "F", "F", "F", "F", "F", "Li", "Li", "Li", "Li", "Li", "Li", "Li", "Li", "Li", "Li", "Li", "F", "F", "F", "F", "F", "F", "F", "F", "F", "F", "F", "Li", "Li", "Li", "Li", "Li", "Li", "Li", "Li", "Li", "Li", "Li", "Ir", "Ir", "Ir", "Ir", "Ir", "Ir", "Ir", "Ir", "Ir", "Ir", "Ir", "Ir", "Ir", "Ir", "Ir", "Ir", "Ir", "Ir", "Ir", "Ir", "Ir", "Ir", "Ir", "Ir", "Ir", "Ir", "Ir", "Ir", "Ir", "Ir", "Ir", "Ir", "Ir", "Ir", "Ir", "Ir", "Ir", "Ir", "Ir", "Ir", "Ir", "Ir", "Ir", "Ir", "Ir", "Ir", "Ir", "Ir", "Ir", "Ir", "Ir", "Ir", "Ir", "Ir", "Ir", "Ir"], "positions_angstrom": [[-4.215, 7.026, 5.5], [-4.215, 9.835, 5.5], [-4.215, 12.645, 5.5], [-1.405, 4.216, 5.5], [-1.405, 7.026, 5.5], [-1.405, 9.835, 5.5], [-4.215, 4.216, 5.5], [-7.024, 7.026, 5.5], [1.404, 4.216, 5.5], [1.404, 7.026, 5.5], [-1.405, 1.407, 5.5], [-5.619, 5.622, 5.559], [-5.619, 8.431, 5.559], [-5.619, 11.241, 5.559], [-2.809, 2.812, 5.559], [-2.809, 5.622, 5.559], [-2.809, 8.431, 5.559], [-2.809, 11.241, 5.559], [0.0, 0.003, 5.559], [0.0, 2.812, 5.559], [0.0, 5.622, 5.559], [0.0, 8.431, 5.559], [-5.619, 5.621, 7.512], [-5.619, 8.43, 7.512], [-5.619, 11.24, 7.512], [-2.809, 2.812, 7.512], [-2.809, 5.621, 7.512], [-2.809, 8.43, 7.512], [-2.809, 11.24, 7.512], [0.0, 0.002, 7.512], [0.0, 2.812, 7.512], [0.0, 5.621, 7.512], [0.0, 8.43, 7.512], [-4.214, 7.026, 7.5], [-4.214, 9.835, 7.5], [-4.214, 12.645, 7.5], [-1.404, 4.216, 7.5], [-1.404, 7.026, 7.5], [-1.404, 9.835, 7.5], [-4.214, 4.216, 7.5], [-7.023, 7.026, 7.5], [1.405, 4.216, 7.5], [1.405, 7.026, 7.5], [-1.404, 1.407, 7.5], [-4.214, 7.024, 9.497], [-4.214, 9.833, 9.497], [-4.214, 12.643, 9.497], [-1.405, 4.214, 9.497], [-1.405, 7.024, 9.497], [-1.405, 9.833, 9.497], [-4.214, 4.214, 9.497], [-7.024, 7.024, 9.497], [1.405, 4.214, 9.497], [1.405, 7.024, 9.497], [-1.405, 1.405, 9.497], [-5.619, 5.619, 9.497], [-5.619, 8.428, 9.497], [-5.619, 11.238, 9.497], [-2.81, 2.81, 9.497], [-2.81, 5.619, 9.497], [-2.81, 8.428, 9.497], [-2.81, 11.238, 9.497], [0.0, 0.0, 9.497], [-0.0, 2.81, 9.497], [-0.0, 5.619, 9.497], [0.0, 8.428, 9.497], [-5.632, 5.615, 11.53], [-5.619, 8.431, 11.521], [-5.607, 11.245, 11.534], [-2.814, 2.809, 11.518], [-2.813, 5.621, 11.515], [-2.811, 8.435, 11.523], [-2.819, 11.243, 11.536], [2.817, 8.426, 11.533], [0.002, 2.808, 11.519], [0.004, 5.623, 11.516], [0.001, 8.432, 11.519], [-4.216, 7.023, 11.499], [-4.214, 9.835, 11.491], [-4.218, 12.643, 11.479], [-1.409, 4.216, 11.495], [-1.406, 7.025, 11.494], [-1.407, 9.833, 11.495], [-4.219, 4.212, 11.499], [-7.032, 7.025, 11.49], [1.4, 4.219, 11.499], [1.402, 7.028, 11.501], [-1.411, 1.407, 11.496], [-4.219, 7.022, 13.524], [-4.21, 9.834, 13.564], [-4.217, 12.648, 13.634], [-1.409, 4.222, 13.515], [-1.404, 7.022, 13.521], [-1.403, 9.826, 13.541], [-4.219, 4.212, 13.527], [-7.033, 7.03, 13.552], [-7.024, 9.84, 13.525], [1.404, 7.033, 13.533], [-1.412, 1.417, 13.529], [-5.627, 5.62, 13.489], [-5.624, 8.429, 13.471], [-5.616, 11.239, 13.501], [-2.813, 2.816, 13.483], [-2.814, 5.624, 13.473], [-2.81, 8.428, 13.487], [-2.807, 11.232, 13.512], [2.796, 8.44, 13.505], [-0.007, 2.813, 13.48], [-0.001, 5.621, 13.48], [-0.003, 8.43, 13.486], [-4.287, 12.719, 16.547], [-4.888, 15.328, 16.571], [-7.478, 16.306, 16.586], [-1.665, 11.702, 16.59], [-2.86, 16.903, 16.614], [-5.488, 17.932, 16.591], [-8.086, 18.92, 16.596], [-2.257, 14.302, 16.607], [-3.462, 19.508, 16.608], [-6.092, 20.538, 16.591], [-0.268, 15.918, 16.594], [-6.873, 13.69, 16.593], [-6.686, 23.144, 16.585], [-0.877, 18.533, 16.572], [-3.208, 11.547, 18.778], [-3.809, 14.154, 18.783], [-6.405, 15.147, 18.784], [-9.027, 16.164, 18.788], [-1.8, 15.758, 18.802], [-4.414, 16.769, 18.794], [-7.012, 17.759, 18.792], [-1.198, 13.149, 18.796], [-2.401, 18.366, 18.799], [-5.02, 19.384, 18.794], [-7.62, 20.375, 18.797], [-2.996, 20.97, 18.788], [-5.621, 21.99, 18.789], [0.203, 17.368, 18.789], [-2.143, 10.385, 20.973], [-2.745, 12.994, 20.973], [-5.353, 13.998, 20.973], [-7.962, 15.001, 20.973], [-0.738, 14.6, 20.973], [-3.347, 15.603, 20.973], [-5.956, 16.606, 20.973], [-8.564, 17.61, 20.973], [-1.34, 17.208, 20.973], [-3.949, 18.212, 20.973], [-6.558, 19.215, 20.973], [-1.942, 19.817, 20.973], [-4.551, 20.821, 20.973], [-7.16, 21.824, 20.973], [-4.283, 12.794, 23.186], [-4.885, 15.402, 23.186], [-7.494, 16.406, 23.186], [-1.674, 11.79, 23.186], [-2.878, 17.008, 23.186], [-5.487, 18.011, 23.186], [-8.096, 19.015, 23.186], [-2.276, 14.399, 23.186], [-3.48, 19.617, 23.186], [-6.089, 20.62, 23.186], [-0.27, 16.004, 23.186], [-6.892, 13.797, 23.186], [-6.691, 23.229, 23.186], [-0.872, 18.613, 23.186]]}, "structure_relaxed_by_DFT": {"cell_angstrom": [[2.81, 8.428, 0.0], [-8.428, 5.619, 0.0], [0.0, 0.0, 28.686]], "elements": ["F", "F", "F", "F", "F", "F", "F", "F", "F", "F", "F", "Li", "Li", "Li", "Li", "Li", "Li", "Li", "Li", "Li", "Li", "Li", "F", "F", "F", "F", "F", "F", "F", "F", "F", "F", "F", "Li", "Li", "Li", "Li", "Li", "Li", "Li", "Li", "Li", "Li", "Li", "F", "F", "F", "F", "F", "F", "F", "F", "F", "F", "F", "Li", "Li", "Li", "Li", "Li", "Li", "Li", "Li", "Li", "Li", "Li", "F", "F", "F", "F", "F", "F", "F", "F", "F", "F", "F", "Li", "Li", "Li", "Li", "Li", "Li", "Li", "Li", "Li", "Li", "Li", "F", "F", "F", "F", "F", "F", "F", "F", "F", "F", "F", "Li", "Li", "Li", "Li", "Li", "Li", "Li", "Li", "Li", "Li", "Li", "Ir", "Ir", "Ir", "Ir", "Ir", "Ir", "Ir", "Ir", "Ir", "Ir", "Ir", "Ir", "Ir", "Ir", "Ir", "Ir", "Ir", "Ir", "Ir", "Ir", "Ir", "Ir", "Ir", "Ir", "Ir", "Ir", "Ir", "Ir", "Ir", "Ir", "Ir", "Ir", "Ir", "Ir", "Ir", "Ir", "Ir", "Ir", "Ir", "Ir", "Ir", "Ir", "Ir", "Ir", "Ir", "Ir", "Ir", "Ir", "Ir", "Ir", "Ir", "Ir", "Ir", "Ir", "Ir", "Ir"], "positions_angstrom": [[-4.215, 7.026, 5.5], [-4.215, 9.835, 5.5], [-4.215, 12.645, 5.5], [-1.405, 4.216, 5.5], [-1.405, 7.026, 5.5], [-1.405, 9.835, 5.5], [-4.215, 4.216, 5.5], [-7.024, 7.026, 5.5], [1.404, 4.216, 5.5], [1.404, 7.026, 5.5], [-1.405, 1.407, 5.5], [-5.619, 5.622, 5.559], [-5.619, 8.431, 5.559], [-5.619, 11.241, 5.559], [-2.809, 2.812, 5.559], [-2.809, 5.622, 5.559], [-2.809, 8.431, 5.559], [-2.809, 11.241, 5.559], [0.0, 0.003, 5.559], [0.0, 2.812, 5.559], [0.0, 5.622, 5.559], [0.0, 8.431, 5.559], [-5.619, 5.621, 7.512], [-5.619, 8.43, 7.512], [-5.619, 11.24, 7.512], [-2.809, 2.812, 7.512], [-2.809, 5.621, 7.512], [-2.809, 8.43, 7.512], [-2.809, 11.24, 7.512], [0.0, 0.002, 7.512], [0.0, 2.812, 7.512], [0.0, 5.621, 7.512], [0.0, 8.43, 7.512], [-4.214, 7.026, 7.5], [-4.214, 9.835, 7.5], [-4.214, 12.645, 7.5], [-1.404, 4.216, 7.5], [-1.404, 7.026, 7.5], [-1.404, 9.835, 7.5], [-4.214, 4.216, 7.5], [-7.023, 7.026, 7.5], [1.405, 4.216, 7.5], [1.405, 7.026, 7.5], [-1.404, 1.407, 7.5], [-4.214, 7.024, 9.497], [-4.214, 9.833, 9.497], [-4.214, 12.643, 9.497], [-1.405, 4.214, 9.497], [-1.405, 7.024, 9.497], [-1.405, 9.833, 9.497], [-4.214, 4.214, 9.497], [-7.024, 7.024, 9.497], [1.405, 4.214, 9.497], [1.405, 7.024, 9.497], [-1.405, 1.405, 9.497], [-5.619, 5.619, 9.497], [-5.619, 8.428, 9.497], [-5.619, 11.238, 9.497], [-2.81, 2.81, 9.497], [-2.81, 5.619, 9.497], [-2.81, 8.428, 9.497], [-2.81, 11.238, 9.497], [0.0, 0.0, 9.497], [0.0, 2.81, 9.497], [0.0, 5.619, 9.497], [0.0, 8.428, 9.497], [-5.624, 5.618, 11.488], [-5.618, 8.429, 11.486], [-5.612, 11.239, 11.488], [-2.813, 2.808, 11.481], [-2.813, 5.619, 11.48], [-2.809, 8.431, 11.484], [-2.812, 11.238, 11.49], [2.812, 8.428, 11.488], [0.0, 2.808, 11.482], [0.003, 5.619, 11.479], [0.002, 8.429, 11.481], [-4.212, 7.023, 11.485], [-4.21, 9.834, 11.486], [-4.215, 12.643, 11.492], [-1.407, 4.215, 11.485], [-1.401, 7.023, 11.485], [-1.402, 9.831, 11.487], [-4.215, 4.212, 11.486], [-7.029, 7.024, 11.485], [1.403, 4.215, 11.485], [1.405, 7.026, 11.486], [-1.407, 1.406, 11.487], [-4.213, 7.022, 13.473], [-4.202, 9.837, 13.5], [-4.216, 12.644, 13.511], [-1.41, 4.218, 13.47], [-1.396, 7.018, 13.474], [-1.398, 9.82, 13.489], [-4.22, 4.204, 13.48], [-7.036, 7.022, 13.496], [-7.023, 9.835, 13.471], [1.41, 7.032, 13.478], [-1.412, 1.415, 13.483], [-5.624, 5.617, 13.44], [-5.619, 8.428, 13.433], [-5.615, 11.239, 13.442], [-2.813, 2.814, 13.443], [-2.811, 5.625, 13.436], [-2.801, 8.429, 13.444], [-2.806, 11.235, 13.452], [2.805, 8.431, 13.452], [-0.008, 2.809, 13.442], [0.003, 5.612, 13.438], [0.005, 8.424, 13.444], [-4.277, 12.708, 16.564], [-4.875, 15.32, 16.572], [-7.473, 16.304, 16.584], [-1.656, 11.696, 16.582], [-2.854, 16.901, 16.607], [-5.478, 17.925, 16.589], [-8.077, 18.916, 16.593], [-2.252, 14.299, 16.596], [-3.46, 19.507, 16.597], [-6.082, 20.53, 16.586], [-0.258, 15.908, 16.592], [-6.872, 13.691, 16.585], [-6.681, 23.138, 16.577], [-0.867, 18.522, 16.572], [-3.206, 11.547, 18.768], [-3.808, 14.156, 18.772], [-6.41, 15.153, 18.775], [-9.026, 16.164, 18.776], [-1.801, 15.761, 18.791], [-4.414, 16.768, 18.782], [-7.015, 17.763, 18.782], [-1.197, 13.152, 18.784], [-2.403, 18.37, 18.787], [-5.019, 19.381, 18.783], [-7.622, 20.376, 18.785], [-3.002, 20.975, 18.778], [-5.619, 21.989, 18.777], [0.203, 17.368, 18.776], [-2.145, 10.388, 20.969], [-2.747, 12.996, 20.969], [-5.356, 14.0, 20.969], [-7.965, 15.003, 20.969], [-0.74, 14.602, 20.969], [-3.349, 15.605, 20.969], [-5.958, 16.609, 20.969], [-8.567, 17.612, 20.969], [-1.342, 17.211, 20.969], [-3.951, 18.214, 20.969], [-6.56, 19.218, 20.969], [-1.944, 19.82, 20.969], [-4.553, 20.823, 20.969], [-7.162, 21.826, 20.969], [-4.286, 12.796, 23.182], [-4.888, 15.405, 23.182], [-7.497, 16.408, 23.182], [-1.677, 11.792, 23.182], [-2.881, 17.01, 23.182], [-5.49, 18.014, 23.182], [-8.099, 19.017, 23.182], [-2.279, 14.401, 23.182], [-3.483, 19.619, 23.182], [-6.092, 20.622, 23.182], [-0.272, 16.007, 23.182], [-6.895, 13.799, 23.182], [-6.694, 23.231, 23.182], [-0.874, 18.616, 23.182]]}, "run_times": ["search of a film's placings with PET-MAD (166 atoms): 81 s on 16 vCPUs (AMD EPYC).", "r²SCAN+rVV10 relaxation of a slab, 5 runs (56 to 166 atoms): 37 to 348 s each on 16 vCPUs (AMD EPYC).", "r²SCAN+rVV10 relaxation of a joined cell (166 atoms): 230 s on 16 vCPUs (AMD EPYC).", "r²SCAN+rVV10 relaxation of a bare slab, 2 runs (110 atoms): 72 to 74 s each on 16 vCPUs (AMD EPYC).", "r²SCAN+rVV10 relaxation of a bare film in the DFT code, 2 runs (56 atoms): 149 to 477 s each on 16 vCPUs (AMD EPYC, Intel Xeon).", "r²SCAN+rVV10 single point of a crystal (2 atoms): 6 s on 16 vCPUs (Intel Xeon).", "HSE06 single point of a crystal (2 atoms): 11 s on 16 vCPUs (Intel Xeon).", "r²SCAN+rVV10 single point of a joined cell (166 atoms): 117 s on 16 vCPUs (Intel Xeon)."]}